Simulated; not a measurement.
{"formula": "AcTcO4F2", "space_group": "P1", "property": "refractive index and optical absorption", "method": {"name": "r²SCAN by independent particles, moved to HSE06's gap, without excitons, local fields, phonons or spin–orbit coupling", "program": "dft", "known_error": "In our tests on 54 crystals with direct gaps over 1.2 eV, it missed the refractive index measured below the gap by 3% on average, while Abbe numbers were about a quarter too high, and absorption near the edge was often only half the measured."}, "notes": ["The onsets share the error of HSE06's gap. In our tests on 35 oxides of early transition metals to which it gave over 4 eV, HSE06's gap was always wider than the measured one, mostly an edge of absorption, by 1.0 eV on average.", "The remaining notes are on the crystal's structure and ground state.", "The gap in r²SCAN is typically 20 to 30% too narrow, by our tests."], "caution": "Some of these results are doubtful; see the notes after them.", "structure": {"cell": {"a": 4.712, "b": 4.741, "c": 6.737, "alpha": 73.74, "beta": 85.46, "gamma": 73.84}, "sites": [["Ac", "1a", 0, 0, 0], ["Tc", "1a", 0.4488, 0.3254, 0.493], ["O", "1a", 0.194, 0.6573, 0.377], ["O", "1a", 0.2642, 0.0647, 0.6231], ["O", "1a", 0.6595, 0.3813, 0.6667], ["O", "1a", 0.6745, 0.1895, 0.3095], ["F", "1a", 0.1082, 0.4865, 0.9605], ["F", "1a", 0.534, 0.8706, 0.0252]], "relaxed_in": "r²SCAN", "starting_structure": "a calculated one from the Alexandria database"}, "values": {"refractive_index_at_long_wavelengths": 1.86, "electronic_permittivity": 3.45, "refractive_index_at_589_nm": 1.91, "refractive_index_at_589_nm_by_polarisation": {"at 13° from b": 1.87, "at 24° from a": 1.92, "at 37° from c": 1.93}, "birefringence_at_long_wavelengths": 0.047, "birefringence_at_589_nm": 0.053, "abbe_number": 24, "onset_of_direct_absorption_at_1_per_μm_eV": 4.91, "onset_above_band_gap_eV": 0.01, "onset_of_direct_absorption_at_10_per_μm_eV": 5.0, "direct_absorption_at_589_nm_per_μm": 0, "efficiency_of_an_ideal_solar_cell_0.5_μm_thick_by_direct_absorption_percent": 0.0}, "ground_state": {"method": "r²SCAN", "program": "dft", "energy_above_hull_meV_per_atom": 19, "magnetic_order": "none"}, "notes_on_the_results": {"notes": ["Every transition is moved up by 1.05 eV, which makes the least direct gap 4.91 eV, as in HSE06. That is also its band gap, to within 0.02 eV.", "The transition across r²SCAN's least direct gap, at Γ, is weak: its Kane energy 2|p|²/m is 0.26 eV, as a mean over polarisations. The first transition at that point whose mean Kane energy is 1 eV or more lies 0.40 eV higher. But absorption is strong just above that gap, so the transition across the least direct gap doesn't describe the edge.", "The polarisations' onsets lie close together: their spread, from where one reaches 1 per μm to where all do, is 0.05 eV.", "Up to 12 eV, the mean ε₂, smoothed by 0.1 eV, has peaks of 9.0 at 5.4 eV, 3.5 at 7.8 eV, 4.3 at 9.4 eV and 3.9 at 11.4 eV."]}, "run_times": {"this_property": ["HSE06 single point with band energies (8 atoms, 48 k-points, bands at 6 k-points): 32 s on 16 vCPUs (Intel Xeon).", "r²SCAN single point with independent-particle optics, 2 runs (8 atoms, 140 k-points): 55 s (1 k-point for the optics, 33 empty bands) and 8.9 min (46 empty bands, k·p interpolation between the k-points) on 4 vCPUs (Intel Xeon).", "Together these used 48 vCPU-minutes."]}}